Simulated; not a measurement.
{"formula": "Cs3NaTi2Cl9", "space_group": "C2/m", "property": "electric field gradients and quadrupole couplings", "method": {"name": "r²SCAN+U+rVV10 (U = 1.4 eV on Ti)", "program": "dft", "known_error": "In our tests on 74 crystals, none a known magnet or with a U, 83 quadrupole couplings lay typically 10% from the measured ones, but small ones can be far off, and in four salts with nearly degenerate d orbitals Fe's Mössbauer splittings were mostly 1.6 to 3 times too large."}, "notes": ["The gradients are for atoms at rest. Vzz is the tensor's principal value of largest size. A coupling is the size of eQVzz/h, for the isotope's tabulated quadrupole moment Q (Stone, IAEA, INDC(NDS)-0833, 2021). A site's number counts its element's sites in the structure's order.", "The gradients are those of the magnetic state, whose order, uneven filling of the orbitals or slight distortion can give a site a gradient or an asymmetry that the structure's symmetry forbids. Where it makes a site's atoms differ, the largest is given. An NQR line leaves out the hyperfine field of that order, which would split it.", "The remaining notes are on the crystal's structure and ground state.", "r²SCAN+U+rVV10 can choose the wrong magnetic order, or give one to a crystal that really has none.", "With a U, an order of the d orbitals can distort a crystal far more than it really does."], "caution": "Some of these results are doubtful; see the notes after them.", "structure": {"cell": {"a": 12.587, "b": 7.258, "c": 8.916, "beta": 90.52}, "sites": [["Cs", "2a", 0, 0, 0], ["Cs", "4i", 0.3343, 0, 0.6575], ["Na", "2c", 0, 0, 0.5], ["Ti", "4i", 0.3317, 0, 0.164], ["Cl", "2b", 0, 0.5, 0], ["Cl", "4e", 0.25, 0.25, 0], ["Cl", "4i", 0.1722, 0, 0.3191], ["Cl", "8j", 0.0873, 0.2603, 0.6808]], "relaxed_in": "r²SCAN+U+rVV10 (U = 1.4 eV on Ti)", "starting_structure": "a calculated one from the Alexandria database"}, "values": {"sites": {"Cs1": {"Vzz_1e21_V_per_m2": -2.42, "asymmetry": 0.01, "isotope": "133Cs", "quadrupole_coupling_size_MHz": 0.201, "highest_NQR_line_MHz": 0.043}, "Cs2": {"Vzz_1e21_V_per_m2": 0.89, "asymmetry": 0.64, "isotope": "133Cs", "quadrupole_coupling_size_MHz": 0.074, "highest_NQR_line_MHz": 0.015}, "Na": {"Vzz_1e21_V_per_m2": -0.09, "asymmetry": 0.08, "isotope": "23Na", "quadrupole_coupling_size_MHz": 0.236, "highest_NQR_line_MHz": 0.118}, "Ti": {"Vzz_1e21_V_per_m2": 5.04, "asymmetry": 0.9, "isotope": "49Ti", "quadrupole_coupling_size_MHz": 30.1, "highest_NQR_line_MHz": 5.88}, "Cl1": {"Vzz_1e21_V_per_m2": 9.97, "asymmetry": 0.25, "Vzz_axis": "towards a neighbouring Ti", "isotope": "35Cl", "quadrupole_coupling_size_MHz": 19.7, "highest_NQR_line_MHz": 9.96}, "Cl2": {"Vzz_1e21_V_per_m2": 9.48, "asymmetry": 0.12, "Vzz_axis": "towards a neighbouring Ti", "isotope": "35Cl", "quadrupole_coupling_size_MHz": 18.7, "highest_NQR_line_MHz": 9.39}, "Cl3": {"Vzz_1e21_V_per_m2": 6.86, "asymmetry": 0.34, "Vzz_axis": "along its bonds to Na and Ti", "isotope": "35Cl", "quadrupole_coupling_size_MHz": 13.5, "highest_NQR_line_MHz": 6.9}, "Cl4": {"Vzz_1e21_V_per_m2": 6.73, "asymmetry": 0.04, "Vzz_axis": "along its bonds to Na and Ti", "isotope": "35Cl", "quadrupole_coupling_size_MHz": 13.3, "highest_NQR_line_MHz": 6.65}}}, "ground_state": {"method": "r²SCAN+U+rVV10", "program": "dft", "energy_above_hull_meV_per_atom": 19, "magnetic_order": "antiferromagnetic", "kind_of_order_is_decided_in_this_method": false}, "notes_on_the_results": {"notes": ["By Löwdin's projections, Cl1's p orbital along the axis of Vzz holds 1.76 electrons, and the two across it 1.88 each on average; Cl2's p orbital along the axis of Vzz holds 1.76 electrons, and the two across it 1.87 each on average; Cl3's p orbital along the axis of Vzz holds 1.79 electrons, and the two across it 1.87 each on average. These counts move charge from anions to cations, so they compare only between sites with like neighbours, and to about 0.03 electron. In our tests an imbalance of under 0.2 electron followed the gradient poorly.", "At Cs1, Cs2, Na and Ti, a coarser mesh of k-points may change the gradient by up to a quarter, or by 0.04 × 10²¹ V/m² where it is small.", "Where the asymmetry is near 1, Vzz's sign and axis say little.", "The remaining notes are on the crystal's structure and ground state.", "The crystal's relaxation began in space group P-3m1 with 15 atoms in the primitive cell, and didn't keep that symmetry.", "The magnetic order is undecided, since the lowest states are too close to rank with confidence.", "The electrons with a U may settle in several states, and this is the lowest that a search found in this cell.", "The ground state's Fermi level lies about 0.4 eV above a gap of about 0.4 eV, with 2 electrons between them for every 30 atoms, and about 0.2 eV below a gap of about 0.9 eV, with 2 holes between them for every 30 atoms.", "The crystal comes out as a metal with its U, which suits insulators: a U favours moments, and an order of charges or orbitals that would open a gap can be missed."]}, "run_times": {"this_property": ["r²SCAN+U+rVV10 single point with electric field gradients, 2 runs (30 atoms, spin-polarised): 79 s (72 k-points) and 2.3 min (135 k-points) on 16 vCPUs (Intel Xeon).", "r²SCAN+U+rVV10 single point (30 atoms, 144 k-points, spin-polarised): 2.6 min on 16 vCPUs (Intel Xeon).", "Together these used 98 vCPU-minutes."]}}